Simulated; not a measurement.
{"material": "amorphous B₅₆La₂₆Si₁₈ oxide", "family": "silicate glasses and oxynitrides", "design": {"base": "B", "second": "Si", "second_percent": 18, "third": "La", "third_percent": 26, "fourth": null, "fourth_percent": 0, "nitrogen": 0}, "nominal_atomic_percent": {"B": 21.62, "La": 10.04, "O": 61.39, "Si": 6.95}, "method": "One cell of this glass, which learned potentials quenched from the melt and DFT then relaxed. One cell's values scatter about the glass's. Springs kept the hot anions from pairing. So fast a quench leaves more disorder than a real glass has, and the composition may really crystallise or unmix. VASP then calculated the cells in r²SCAN+rVV10 at one k-point, without spin. A cell counts as relaxed if no force is over 0.15 eV/Å. A learned potential proposes how the ions follow a strain or a field, and directions in which it slides are pinned. That can leave one cell's modulus a fifth too high. The moduli are Voigt's averages, an upper bound. Neighbours are counted within 1.32 times the cation's usual distance to its three nearest anions, and their means are over the cations. The mean bond length averages each kind of bond's median. The formation energy is from the elements' crystals and molecules, whose runs had their own cutoff and k-meshes, with no correction. The electrons' responses are plain r²SCAN's. The spectrum is of independent electrons on a finer mesh, with the empty bands raised by HSE06's shift. Tauc's line is fitted where α is 30,000 to 200,000 per cm, and no gap is given where it ends well below the cells' lowest transitions. The index is at 633 nm, from ε∞ in a finite field, with that spectrum's dispersion.", "check_against_measurements": {"summary": "Against measurements on dense films and bulk glasses of oxides and oxynitrides, this method's mean error, and its root-mean-square error in a change, were: density 1% low and 5% (45 cases); Young's modulus 18% low and 21% (29 cases); index 1% high and 3% (34 cases); dielectric constant κ 3% low and 37% (76 cases); Tauc gap 13% low and 23% (31 cases, and 1 with no value). Over amorphous materials of all sorts, they were 1% high and 2% for 50 bond lengths, and 1% high and 13% for 53 coordination numbers. No formation energy or thermal conductivity was compared.", "properties": {"density": {"bar": "met", "least_change_taken_as_resolved": "12%"}, "Young's modulus": {"bar": "missed, with an error in a change of 21% (23% among films), against a bar of 11% and 64% for predicting no change", "least_change_taken_as_resolved": "26%"}, "refractive index": {"bar": "missed, with an error in a change of 4.1% among films, against a bar of 3.5% and 19% for predicting no change", "least_change_taken_as_resolved": "7%"}, "dielectric constant κ": {"bar": "missed, with an error in a change of 37% (45% among films), against a bar of 15% and 90% for predicting no change", "least_change_taken_as_resolved": "57%"}, "Tauc gap": {"bar": "missed, with an error in a change of 23%, against a bar of 9% and 39% for predicting no change", "least_change_taken_as_resolved": "26%"}, "mean bond length": {"bar": "missed, with an error in a change of 2.7% among films, against a bar of 2% and 22% for predicting no change", "least_change_taken_as_resolved": "4%"}, "mean coordination number": {"bar": "missed, with an error in a change of 13% (15% among films), against a bar of 10% and 69% for predicting no change", "least_change_taken_as_resolved": "17%"}}}, "atoms_in_the_cell": {"B": 22, "La": 10, "O": 62, "Si": 7}, "density_g_per_cm3": 3.768, "youngs_modulus_gpa": 68.649, "mean_coordination": 4.513, "mean_bond_length_angstrom": 1.937, "formation_energy_ev_per_atom": -3.003, "static_dielectric_constant": 9.038, "refractive_index": 1.709, "tauc_gap_ev": 6.631, "bulk_modulus_gpa": 49.702, "shear_modulus_gpa": 27.031, "electronic_dielectric_constant": 2.878, "hse06_gap_between_levels_at_gamma_ev": 6.29, "failures": [], "structure_from_the_learned_potential": {"cubic_cell_side_angstrom": 10.783, "positions_angstrom": {"B": [[3.973, 2.058, 10.616], [8.302, 5.148, 4.137], [0.095, 0.162, 0.094], [10.269, 4.192, 10.524], [3.607, 2.969, 5.661], [9.549, 5.544, 1.923], [3.996, 8.568, 10.082], [0.299, 7.52, 2.891], [4.304, 5.419, 10.174], [2.069, 5.364, 9.156], [0.294, 0.284, 5.44], [7.016, 2.455, 8.526], [2.574, 3.611, 2.732], [10.015, 8.112, 7.779], [5.717, 9.347, 8.502], [1.855, 4.543, 4.914], [8.104, 0.737, 2.395], [2.671, 10.458, 5.184], [3.016, 6.748, 5.611], [8.791, 9.708, 0.811], [4.785, 3.868, 1.479], [8.667, 0.401, 4.768]], "La": [[8.67, 4.342, 7.31], [10.62, 2.599, 2.739], [1.071, 7.588, 10.768], [2.542, 10.778, 1.822], [5.777, 0.846, 5.847], [8.794, 0.244, 8.228], [1.968, 10.287, 8.404], [7.337, 3.541, 0.311], [5.447, 5.022, 4.106], [7.59, 8.052, 5.884]], "O": [[10.01, 0.753, 4.607], [0.866, 5.899, 9.176], [4.69, 7.634, 3.151], [7.293, 2.057, 7.215], [9.28, 4.868, 3.183], [0.177, 0.861, 9.511], [7.002, 6.052, 7.213], [5.816, 9.349, 4.961], [6.378, 7.782, 1.266], [4.848, 10.013, 2.1], [1.617, 4.323, 3.487], [3.297, 0.904, 10.548], [3.845, 8.134, 0.622], [5.966, 8.121, 7.903], [0.163, 10.72, 6.705], [10.256, 4.46, 1.115], [5.126, 9.293, 9.753], [10.08, 7.075, 6.735], [2.248, 2.344, 2.436], [3.301, 10.764, 6.317], [8.408, 1.864, 1.758], [4.559, 2.846, 4.713], [2.58, 4.619, 8.099], [7.597, 6.341, 4.17], [0.547, 3.38, 10.128], [1.881, 2.114, 8.205], [2.975, 8.365, 9.252], [7.292, 6.733, 9.805], [4.044, 2.922, 9.52], [4.663, 2.515, 0.945], [0.3, 0.938, 1.254], [0.648, 5.123, 5.516], [1.474, 0.219, 4.707], [2.295, 3.319, 5.552], [6.118, 10.444, 7.87], [0.263, 8.524, 8.507], [3.225, 9.586, 4.253], [1.887, 7.384, 6.033], [1.129, 9.915, 10.774], [5.061, 4.866, 0.363], [7.782, 0.793, 3.785], [8.78, 8.358, 0.525], [4.21, 7.435, 5.611], [1.171, 8.386, 2.385], [10.045, 2.525, 7.821], [10.466, 6.655, 1.976], [7.334, 1.633, 9.574], [9.484, 10.452, 10.712], [9.207, 4.426, 9.761], [8.288, 5.88, 1.25], [8.178, 10.213, 1.924], [8.188, 10.532, 5.834], [7.943, 4.168, 5.009], [6.8, 3.781, 8.74], [4.892, 6.006, 9.069], [3.032, 5.508, 5.058], [10.7, 7.423, 4.247], [4.103, 2.701, 6.954], [6.004, 3.962, 2.272], [2.922, 5.529, 10.275], [8.762, 8.635, 7.855], [3.67, 4.321, 2.313]], "Si": [[7.666, 7.183, 0.534], [0.443, 6.725, 5.615], [4.504, 8.593, 4.473], [0.417, 2.341, 8.896], [5.02, 8.488, 1.753], [6.284, 6.625, 8.536], [3.159, 3.122, 8.204]]}}, "structure_relaxed_by_dft": {"cubic_cell_side_angstrom": 10.746, "positions_angstrom": {"B": [[3.98, 2.061, 10.575], [8.283, 5.115, 4.103], [0.098, 0.173, 0.102], [10.259, 4.186, 10.461], [3.551, 2.904, 5.609], [9.542, 5.527, 1.903], [3.996, 8.527, 10.045], [0.299, 7.511, 2.905], [4.278, 5.406, 10.127], [2.031, 5.35, 9.121], [0.311, 0.3, 5.416], [6.989, 2.472, 8.483], [2.551, 3.64, 2.715], [9.966, 8.085, 7.792], [5.71, 9.31, 8.464], [1.821, 4.505, 4.923], [8.056, 0.746, 2.391], [2.673, 10.428, 5.168], [3.012, 6.692, 5.626], [8.755, 9.675, 0.812], [4.768, 3.892, 1.483], [8.647, 0.419, 4.762]], "La": [[8.666, 4.333, 7.265], [10.578, 2.606, 2.75], [1.106, 7.567, 0.014], [2.541, 0.026, 1.834], [5.769, 0.843, 5.823], [8.77, 0.246, 8.215], [1.973, 10.252, 8.38], [7.306, 3.541, 0.309], [5.434, 4.963, 4.156], [7.591, 8.027, 5.846]], "O": [[9.986, 0.793, 4.598], [0.822, 5.884, 9.162], [4.654, 7.572, 3.146], [7.268, 2.075, 7.169], [9.271, 4.839, 3.16], [0.181, 0.864, 9.479], [6.964, 6.019, 7.142], [5.804, 9.304, 4.943], [6.352, 7.735, 1.265], [4.826, 9.959, 2.103], [1.593, 4.343, 3.487], [3.32, 0.894, 10.494], [3.827, 8.076, 0.617], [5.944, 8.087, 7.856], [0.183, 10.659, 6.673], [10.254, 4.453, 1.093], [5.127, 9.247, 9.723], [10.031, 7.04, 6.748], [2.219, 2.372, 2.41], [3.307, 10.745, 6.3], [8.353, 1.878, 1.756], [4.482, 2.743, 4.644], [2.537, 4.61, 8.056], [7.588, 6.312, 4.16], [0.579, 3.379, 10.059], [1.903, 2.091, 8.155], [2.977, 8.329, 9.205], [7.249, 6.692, 9.756], [4.036, 2.933, 9.476], [4.661, 2.53, 0.945], [0.285, 0.956, 1.261], [0.615, 5.089, 5.538], [1.489, 0.243, 4.676], [2.231, 3.248, 5.519], [6.114, 10.416, 7.842], [0.255, 8.512, 8.507], [3.209, 9.527, 4.256], [1.88, 7.342, 6.033], [1.139, 9.894, 0.018], [5.045, 4.876, 0.359], [7.749, 0.803, 3.787], [8.741, 8.328, 0.512], [4.21, 7.379, 5.609], [1.168, 8.391, 2.414], [10.032, 2.507, 7.756], [10.442, 6.65, 1.974], [7.309, 1.646, 9.53], [9.448, 10.424, 10.675], [9.182, 4.405, 9.706], [8.272, 5.851, 1.234], [8.138, 10.178, 1.928], [8.188, 10.488, 5.821], [7.914, 4.126, 4.967], [6.762, 3.797, 8.704], [4.85, 5.974, 9.002], [3.027, 5.436, 5.103], [10.648, 7.395, 4.259], [4.103, 2.735, 6.9], [5.985, 3.99, 2.286], [2.893, 5.512, 10.236], [8.706, 8.598, 7.854], [3.65, 4.347, 2.31]], "Si": [[7.635, 7.146, 0.518], [0.427, 6.697, 5.627], [4.491, 8.537, 4.467], [0.437, 2.329, 8.839], [4.993, 8.431, 1.753], [6.25, 6.583, 8.475], [3.157, 3.128, 8.159]]}}, "run_times": ["melt and quench on the learned potential PET-MAD-S 1.6 (with VASP's single points, to correct its pressure), 6 runs (101 atoms): 3,944 to 6,365 s each on 4 vCPUs (AMD EPYC, Intel Xeon).", "r²SCAN+rVV10 relaxation in VASP, 6 runs (101 atoms): 315 to 1,045 s each on 16 vCPUs (AMD EPYC, Intel Xeon).", "r²SCAN response to a field in VASP, 4 runs (101 atoms): 1,094 to 2,344 s each on 16 vCPUs (AMD EPYC, Intel Xeon).", "r²SCAN+rVV10 force constants in VASP, 4 runs (101 atoms): 788 to 1,355 s each on 16 vCPUs (AMD EPYC, Intel Xeon).", "r²SCAN+rVV10 elastic constants in VASP, 6 runs (101 atoms): 1,079 to 1,410 s each on 16 vCPUs (AMD EPYC, Intel Xeon).", "HSE06 levels in VASP, 4 runs (101 atoms): 135 to 265 s each on 16 vCPUs (AMD EPYC, Intel Xeon).", "r²SCAN optical spectrum in VASP, 4 runs (101 atoms): 467 to 1,040 s each on 16 vCPUs (AMD EPYC, Intel Xeon).", "r²SCAN response to a field in VASP (again, by damped steps, as the Born charges had missed their sum rule) (101 atoms): 2,265 s on 16 vCPUs (AMD EPYC)."]}